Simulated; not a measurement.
{"series": "Scattering at Cu2Al3(11-20), with adsorbed oxygen", "what_changes": "its amount", "about": "These values are gathered from the members' own records, and the series may have further members that aren't given here. A pair of members is compared in the methods that have both. The methods disagree on it if two put it in opposite orders, each by more than any stated margin, and it's otherwise too close to tell if one is within that margin. Signs are counted likewise. A percentage is null where the mean size is within the margin. Agreement between methods doesn't show that they're right.", "quantities": [{"quantity": "drift_lost", "methods_and_checks": ["Plane-wave PAW DFT in the DFT code gave the probabilities with which the face reflects each Bloch state at the Fermi level of a half-infinite crystal into each other one. Boltzmann's equation then gave what that costs a current along the face, with the crystal's own band velocities and one mean free path for all states. Nothing is fitted. Structures were relaxed in r²SCAN (with rVV10 under a sheet), in cells about 1 nm wide, but for steps and ordered layers. A learned potential first relaxed any defects and roughness, and annealed or melted any cover that was laid at random, which may have ordered. All methods share those structures. Faces and their endings were chosen by their geometry, and not by their energies. drift_lost is 0 for a face that keeps every electron's velocity along it, and 1 for a diffuse one, and it passes 1 where electrons are turned back. One minus it is the specularity that gives a thick film the same resistivity under Fuchs' boundary condition on this crystal's own Fermi surface. That isn't the one that the free-electron formula would fit, nor the share that keeps its wavevector. The added resistivity times the thickness is for one such face on a film that is much thicker than the mean free path, and doesn't depend on that path. Both are means over the current's directions in the face, unless one is named. A point defect's cross-section is the rise in drift_lost over the flat bare face's, times the area for each defect. The atoms are frozen. Left out are roughness on scales beyond the cell, any conduction by surface states or by a covering layer itself, collisions while an electron lingers at the face, and a thin film's own quantised bands. This method missed its lab check. The main method differed from 14 measured rises in resistivity of thin single-crystal films, of 6 elemental metals, by a factor of 1.8 on average (all too low), with a guessed roughness or cover and the other face diffuse. In the one magnet it was over fourfold too low. It differed from 12 measured effects of covering or roughening a face by a factor of 2.0 on average, and on differences between one metal's covers did hardly better than predicting none. Nearly all of those measurements are from one laboratory. No compound has a firm check. Earlier calculations of scattering at faces missed too. For adsorbates in eight small cells, a cutoff of 570 eV, a thicker slab and a denser self-consistent mesh each moved drift_lost by at most 1.5%, four times the summed k-points by at most 3% (but one bare face's by 7%), and a deeper and finer relaxation by at most 6%. Cells 1.5 times as wide moved it by at most 3% for four rough faces and by +13% for an oxidised one, and raised four lone adsorbates' cross-sections by 0 to 23%. A smearing of 0.2 eV can itself change a face's reflections. Quantum wave packets, in tight-binding models fitted to DFT, were run on wide unrelaxed films 4 to 10 nm thick, with a lifetime of 15 fs. Their rise over the bulk's resistivity was the following multiple of this model's for the same finite film: 1.07 to 1.4 for rough Cu(111) and Cu(100), 1.4 to 1.6 for rough Rh(111), 1.6 to 2.4 for rough Mo(100), 0.8 to 0.9 for flat Cu(111), 1.2 to 1.3 for flat Rh(111), and 1.6 to 1.9 for flat Mo(100). On flat Cu(100) they gave a rise of 2 to 4%, where this model gives under 0.5%."], "members": [{"member": "flat and bare", "r²SCAN": 0.306, "PBEsol": 0.276, "LAK": 0.323}, {"member": "one adsorbed O in the cell", "note": "It has one in each 142 Å². Its own record has a doubt.", "r²SCAN": 0.456, "PBEsol": 0.431, "LAK": 0.461}, {"member": "about 8 O atoms on each nm², laid at random and annealed", "note": "Its own record has a doubt.", "r²SCAN": 0.709, "PBEsol": 0.691, "LAK": 0.711}, {"member": "about 16 O atoms on each nm², laid at random and annealed", "note": "Its own record has a doubt.", "r²SCAN": 0.801, "PBEsol": 0.768, "LAK": 0.799}], "agreement": {"margin": 0.02, "all methods": {"on_each_member's_sign": {"agree": 4, "disagree": 0}, "on_each_pair's_order": {"agree": 6, "disagree": 0}}, "PBEsol against r²SCAN": {"on_each_member's_sign": {"agree": 4, "disagree": 0}, "on_each_pair's_order": {"agree": 6, "disagree": 0}, "mean_difference": -0.0265, "mean_absolute_difference_as_percent_of_the_mean_size": 4.7, "mean_absolute_difference_in_changes_between_members_as_percent_of_their_mean_size": 2.9}, "LAK against r²SCAN": {"on_each_member's_sign": {"agree": 4, "disagree": 0}, "on_each_pair's_order": {"agree": 6, "disagree": 0}, "mean_difference": 0.0055, "mean_absolute_difference_as_percent_of_the_mean_size": 1.1, "mean_absolute_difference_in_changes_between_members_as_percent_of_their_mean_size": 3.5}}}]}